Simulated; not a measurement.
{"formula": "IrSn", "space_group": "P6_3/mmc", "property": "orbital make-up of the electronic states", "method": {"name": "r²SCAN, with Löwdin's projections of the states", "program": "our DFT code", "known_error": "In our tests on 61 crystals, our DFT code and VASP agreed within 0.05 eV on a centre and 1 point on a share nine times in ten, but another choice of orbitals often changes a share by 10 to 60% of itself, and typically moves a centre by 0.1 eV, or by 0.3 for an early metal's d and 0.7 for a metal's p."}, "notes": ["Our DFT code projects the states on free atoms' orbitals, made orthogonal by Löwdin's method, and our own script averages over energy, so counts and shares are approximate.", "A shell's centre is the mean energy of the middle 80% of its filled states, over all its element's atoms, and its marks are the means around their 10% and 90% points. Its count includes its share of the bonds, so a formally empty shell has one too.", "Energies are from the Fermi level, and states are counted down to −12 eV, or −17 for Sn 5s and Sn 5p. A shell may have gaps between its marks, so its centre is a mean and needn't be a level. Weight in a distant band can pull a mark far out, and the centre too.", "Densities of states are of both spins, and are converged to about 5%, except beside narrow peaks and in dips. Those at the Fermi level are averaged over about 0.1 eV, so beside a steep edge they take in its tail.", "The rest of the states lies in shells that aren't named, such as most elements' outer s, or in no orbital, as between the atoms. Most metals' empty p shells aren't projected on, so their neighbours' counts and shares take in part of that weight.", "These states are calculated without spin–orbit coupling, which would split Ir 5d and Sn 5p."], "values": {"filled_shells": {"Ir 5d": {"electrons_per_atom": 8.2, "centre_eV": -2.55, "lower_mark_eV": -4.9, "upper_mark_eV": -0.8}, "Sn 5s": {"electrons_per_atom": 1.4, "centre_eV": -7.84, "lower_mark_eV": -9.8, "upper_mark_eV": -3.5}, "Sn 5p": {"electrons_per_atom": 2.4, "centre_eV": -3.72, "lower_mark_eV": -7.0, "upper_mark_eV": -1.2}}, "states_at_the_fermi_level_per_eV_per_atom": 0.37, "mean_states_per_eV_per_atom_in_ranges_from_the_fermi_level": {"−1.5 to 0 eV": 0.79, "−0.3 to 0 eV": 0.38, "0 to 0.3 eV": 0.36, "0 to 1.5 eV": 0.35}, "shares_at_the_fermi_level_percent": {"Ir 5d": 55, "Sn 5p": 31, "Sn 5s": 7, "the rest": 7}, "states_at_the_fermi_level_per_eV_per_atom_of_its_element": {"Ir 5d": 0.4, "Sn 5s": 0.052, "Sn 5p": 0.23}}, "structure": {"cell": {"a": 3.989, "c": 5.634}, "sites": [["Ir", "2a", 0, 0, 0], ["Sn", "2c", "1/3", "2/3", 0.25]], "relaxed_in": "r²SCAN", "starting_structure": "a measured one from the Crystallography Open Database"}, "ground_state": {"method": "r²SCAN", "program": "our DFT code", "energy_above_hull_meV_per_atom": 0, "magnetic_order": "none"}, "notes_on_the_results": {"notes": ["Within 1.5 eV of the Fermi level the density of states, per eV and atom and averaged over about 0.1 eV, is highest (1.41) at the lower end of that range. Within 1.5 eV of the Fermi level it is lowest (0.32) at +1.40 eV."]}, "run_times": {"this_property": ["Our DFT code, r²SCAN single point with density of states (4 atoms, 700 k-points, 4,332-point k-mesh for the density of states): 26 s on 4 vCPUs (Intel Xeon)."]}}